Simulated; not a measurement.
{"formula": "Co2TiO4", "space_group": "Imma", "property": "effective masses", "method": {"name": "r²SCAN+U without spin–orbit coupling or phonons, as the bare bands' conductivity masses, averaged over each edge's carriers at 300 K", "program": "The DFT code and BoltzTraP2 26.3.1", "known_error": "We have no test on magnets, whose masses depend strongly on the functional and the U."}, "notes": ["A carrier's mass is the harmonic mean over directions.", "The distance to the next band is the least at one k-point, among the states within 0.1 eV of the edge.", "A density-of-states mass is that of one band with both spins which would hold as many carriers.", "The moments are held in their order, which a real crystal may have lost at 300 K. Another order, even of nearly the same energy, can halve or double a heavy mass.", "These masses can depend strongly on the U, and with the same U two codes differed by a quarter in one of our tests. Real carriers in such a crystal may hop as small polarons, which are left out.", "Coordinates of k are in the reciprocal axes of the conventional cell.", "The remaining notes are on the crystal's structure and ground state.", "In our tests on oxides, the gap in r²SCAN with a U missed measured ones by 0.5 eV on average, and was about as often too wide as too narrow.", "r²SCAN+U can choose the wrong magnetic order, or give one to a crystal that really has none."], "caution": "Some of these results are doubtful; see the notes after them.", "structure": {"cell": {"a": 5.912, "b": 5.987, "c": 8.576}, "sites": [["Co", "4c", 0.25, 0.25, 0.25], ["Co", "4e", 0, 0.25, 0.6365], ["Ti", "4a", 0, 0, 0], ["O", "8h", 0, 0.012, 0.2269], ["O", "8i", 0.2228, 0.25, 0.9991]], "relaxed_in": "r²SCAN+U (U = 2.3 eV on Co and 1.4 eV on Ti)", "starting_structure": "a calculated one from the Materials Project"}, "values": {"electron_mass_mₑ": 1.4, "electron_masses_by_direction_mₑ": {"along b": 1.0, "along a": 1.4, "along c": 2.8}, "electron_density_of_states_mass_mₑ": 0.91, "effective_density_of_conduction_states_at_300_K_per_cm3": 2.2e+19, "conduction_bottom_at": "Γ", "distance_to_the_next_conduction_band_of_its_spin_eV": 0.42, "distance_to_the_conduction_bottom_of_the_other_spin_eV": 0.14, "hole_mass_mₑ": 1.1, "hole_masses_by_direction_mₑ": {"along a": 1.0, "along c": 1.2, "along b": 1.2}, "hole_density_of_states_mass_mₑ": 0.69, "effective_density_of_valence_states_at_300_K_per_cm3": 1.5e+19, "valence_top_at": "zone-boundary point k = (0, 0, 1)", "distance_to_the_next_valence_band_of_its_spin_eV": 0.58, "distance_to_the_valence_top_of_the_other_spin_eV": 0.4}, "ground_state": {"method": "r²SCAN+U", "program": "dft", "energy_above_hull_meV_per_atom": 15, "magnetic_order": "ferrimagnetic"}, "notes_on_the_results": {"notes": ["The gap of these bands, 1.26 eV, is well under HSE06's, 2.11, but HSE06 can overstate the gaps of such compounds, so either may be the nearer.", "The remaining notes are on the crystal's structure and ground state.", "The crystal lies 15 meV per atom above another structure of this formula, one built by analogy with a form of Mn₂TiO₄, in space group P4_322.", "In rougher runs, whose k-points may differ, another magnetic order has nearly the lowest one's energy, and a gap in r²SCAN+U that is about 0.4 eV wider."]}, "run_times": {"this_property": ["r²SCAN+U single point with band energies, 5 runs (14 atoms, 320 k-points, spin-polarised): from 16 s (bands at 64 k-points) to 47 s (bands at 320 k-points) on 16 vCPUs (AMD EPYC), summing to 2.5 min.", "BoltzTraP2, band interpolation and Boltzmann transport (14 atoms, 6 bands, 421 irreducible k-points): 7 s on 4 vCPUs (Intel Xeon).", "Together these used 40 vCPU-minutes."]}}